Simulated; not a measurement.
{"formula": "Y2Si2O7", "space_group": "P2_1/m", "property": "point defect", "of": {"defect": "N on O's site", "site": ["O", "2e", 0.9897, 0.25, 0.3354]}, "method": {"name": "HSE06 supercell at one k-point, with the atoms held where r²SCAN left them after a search in PBEsol, and corrected for its size", "program": "VASP 6.6.1, with our DFT code for the band gap and the permittivities, and pydefect 0.10.1 for the correction", "known_error": "Only two deep acceptors' levels were checked, which were 0.06 and 0.13 eV deeper than measured."}, "notes": ["Each charge's spin was chosen at a k-point that splits degenerate levels, and in PBEsol unless another came close there, so a higher one may be the true one. Only the nearest neighbours are listed, so longer bonds may be left out.", "The remaining notes are on the crystal's structure and ground state.", "A real form can lie above another if it is made at high pressure or temperature. DFT can also misrank two forms, as r²SCAN puts rutile above anatase, and hcp Co above bcc.", "The gap in r²SCAN is typically 20 to 30% too narrow, by our tests."], "caution": "Some of these results are doubtful; see the notes after them.", "structure": {"cell": {"a": 5.039, "b": 8.074, "c": 7.342, "beta": 108.82}, "sites": [["Y", "4f", 0.2296, 0.0079, 0.2521], ["Si", "2e", 0.1532, 0.25, 0.5732], ["Si", "2e", 0.7131, 0.25, 0.1326], ["O", "2e", 0.4279, 0.25, 0.1856], ["O", "2e", 0.9288, 0.25, 0.6872], ["O", "2e", 0.9897, 0.25, 0.3354], ["O", "4f", 0.2173, 0.5847, 0.9663], ["O", "4f", 0.3305, 0.0805, 0.5934]], "relaxed_in": "r²SCAN", "starting_structure": "a calculated one from the Materials Project"}, "values": {"host_band_gap_eV": 7.07, "stable_charges": [1, 0, -1], "transition_levels": [{"charges": "+1/0", "above_valence_band_eV": 1.09, "below_conduction_band_eV": 5.98}, {"charges": "0/-1", "above_valence_band_eV": 1.95, "below_conduction_band_eV": 5.12}]}, "ground_state": {"method": "r²SCAN", "program": "our DFT code", "energy_above_hull_meV_per_atom": 6, "magnetic_order": "none"}, "notes_on_the_results": {"notes": ["Charges from +1 to −1 were calculated, in a supercell of 66 atoms whose images lie 9.5 Å apart. There, at one mean-value k-point, away from Γ, VASP relaxed 13 defect structures with PBEsol, and then, with r²SCAN, the best at each charge that the defect held. A relaxation stops, often at its first step in the second functional, once it is predicted to gain under 4 meV more in the first or 8 meV in the second, and that gain is counted. One that runs out of steps may have up to 50 meV left. The size correction (after Kumagai and Oba) uses a static permittivity of 8.8 to 10.1 by axis. Of three sites it is on the one that is lowest at a charge of −1, by 0.81 and 0.83 eV in PBEsol. Its other charges were started only there, and on another site its levels may differ. Of the five sites that O has, only three were calculated.", "VASP then ran HSE06 on three of the defect's structures and on the perfect cell, with the atoms held. Those are the states that were stable in r²SCAN or might become so, and the hybrid hasn't tested any other charge. The valence-band top is the perfect cell's highest level, moved by r²SCAN's step from its k-point to the true top, and the gap of 7.1 eV is HSE06's by our DFT code.", "As the Fermi level rises through the gap, the defect's charge goes from +1 to 0, then −1. (+1/0) lies 1.09 eV above the valence-band top and 5.98 eV below the conduction-band bottom. (0/−1) lies 1.95 eV above the valence-band top and 5.12 eV below the conduction-band bottom.", "Counting from the valence-band top, the study from r²SCAN's energies, in the same gap, has (+1/0) at 1.25 eV; (0/−1) at 2.09 eV.", "At a charge of −1, it has 2 Si at 1.67 Å and 2 Y at 2.37 Å, where O had 2 Si at 1.68 Å and 2 Y at 2.48 Å. At a charge of 0, with one unpaired electron and 64% of the atoms' spin on one N, it has 2 Si at 1.72 Å and 2 Y at 2.53 Å, where O had 2 Si at 1.68 Å and 2 Y at 2.48 Å. At a charge of +1, with two unpaired electrons and 65% of the atoms' spin on one N, it has 2 Si at 1.75 Å, where O had 2 Si at 1.68 Å and 2 Y at 2.48 Å (of which 2 Y are now 2.81 Å away), and lies 0.3 Å off the site.", "HSE06 often makes so wide a gap too narrow, by a few tenths of an eV or, in the widest, by over 2 eV, so levels may lie further from one edge or both than is given, and one just inside the true gap may be missed.", "The remaining notes are on the crystal's structure and ground state.", "The crystal lies 6 meV per atom above another structure of this formula, a measured one (COD 2013549) in space group C2/m."]}, "run_times": {"this_property": ["Our DFT code, r²SCAN single point (22 atoms, 36 k-points): 6 s on 4 vCPUs (AMD EPYC 9R45).", "Our DFT code, HSE06 single point with band energies (22 atoms, 24 k-points, bands at 1 k-point): 43 s on 16 vCPUs (AMD EPYC).", "Our DFT code, r²SCAN single point with band energies (22 atoms, 72 k-points, bands at 4 k-points): 31 s on 4 vCPUs (Intel Xeon Platinum 8259CL).", "Our DFT code, r²SCAN DFPT Γ-point phonons, permittivity and Born charges with their ground state (22 atoms, 36 k-points, further k-points of its own for the field's response): 3.3 min on 4 vCPUs (Intel Xeon Platinum 8259CL).", "pydefect, finite-size charge corrections, 14 runs: 2 to 3 s each on 4 vCPUs (AMD EPYC), summing to 39 s.", "Its runs, timed or not, include those on the perfect crystal, and the semilocal search for the defect's structures."]}}